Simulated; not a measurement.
{"material": "amorphous Al₀.₈Sm₀.₂O₁.₀₉N₀.₂₇ on GaN", "family": "amorphous insulators on GaN and silicon carbide", "design": {"channel": "GaN", "host": "Al", "guest": "Sm", "share": 0.2, "nitrogen": 0.2}, "what": "one periodic stack of amorphous Al₀.₈Sm₀.₂O₁.₀₉N₀.₂₇ and GaN(0001), with two interfaces", "formula": "Al44Ga120Sm11H18N137O66", "method": "Quenched from the melt with the learned potential PET-MAD, and partly relaxed in r²SCAN (our DFT code) with the channel's inner planes held. The barriers use this stack's line-up, HSE06 edges for the channel, and dielectric-dependent PBE0 edges for the vibrating glass. The channel is two mirrored halves, whose backs are capped with hydrogen and face each other across a gap.", "check_against_measurements": {"summary": "Barriers for holes were compared with 18 photoemission values from three groups, mostly of simple oxides on GaN. A change of insulator within one group's values was 0.63 eV off, against 1.03 eV for predicting no change, but among the metal oxides alone it was hardly better than predicting no change. Barriers for electrons failed the same check (1.6 eV off, no better than no change), and oxynitrides, the interface's own dipole and the other properties are unchecked.", "properties": {"barrier for holes": {"bar": "missed, with an error in a change of 0.63 eV, where 0.5 was allowed and predicting no change gives 1.03", "least_change_taken_as_resolved": "0.65 eV"}}, "failed": {"barrier for electrons": "an error in a change of 1.63 eV, against a bar of 0.50 and 1.60 for predicting no change"}}, "known_limit": "Against 12 measured cases on GaN and SiC, ten of this method's conduction edges were within about 0.8 eV, as often high as low. MgO's was about 3 eV too low, and that of an oxide of Al and Ti 1.5 eV too high. So a change in the barrier for electrons between insulators was no better than predicting none. Where our DFT code holds a lanthanide's 4f shell in the core, it uses pslibrary's PAW files with an added f projector. That projector was set by agreement with VASP, so a repeat in VASP isn't wholly independent.", "caveats": ["The learned potential treated Sm as Y. DFT has Sm with its 4f shell in the core, so the edges leave out any 4f levels.", "By our own rule, a cell is partly crystallised if its cations' strongest Bragg peak is over half a perfect crystal's. Glassy ones have 0.15 to 0.4 of it, and some lie between.", "The hybrid's gaps of these glasses can miss those of real films by about 2 eV either way. Silica's is 9.9 eV against a measured 8.9 (Afanas'ev and Stesmans, 2000), and MgO's barriers on GaN are 2.3 eV for holes and 0.1 for electrons, against a measured 1.2 and 2.8 (Supardan and colleagues, 2019)."], "against_photoemission": "This very pair wasn't compared. In the check's Al₂O₃ on GaN, the insulator's conduction edge over the channel's valence edge is 0.13 eV above the median of 3 series of measurements (whose values span 0.8 eV), and the barrier for holes is within 0.1 eV of the median of 2 series of measurements (whose values span 0.8 eV). Nitrogen moves the valence edge, and this design may miss by another amount.", "quench_ps": 13.8, "partly_crystallised": false, "strongest_bragg_peak_of_the_cations": 0.214, "barriers_ev": {"electrons": 2.054, "holes": 0.172}, "r2scan_gap_at_one_k_point_ev": 0.847, "largest_force_left_ev_angstrom": 0.049, "structure_from_learned_potential": {"lattice_angstrom": [[9.567, 5.524, 0.0], [-9.567, 5.524, 0.0], [0.0, 0.0, 47.665]], "sites_fractional": [["Ga", 0.0003, 0.5065, 0.588], ["Ga", 0.169, 0.8427, 0.5858], ["Ga", 0.0022, 0.0132, 0.5904], ["Ga", 0.1681, 0.3402, 0.5895], ["Ga", 0.3348, 0.6724, 0.5884], ["Ga", 0.3347, 0.1735, 0.5868], ["Ga", 0.502, 0.5083, 0.5896], ["Ga", 0.6642, 0.8388, 0.5925], ["Ga", 0.4971, 0.0033, 0.5891], ["Ga", 0.6696, 0.3374, 0.5883], ["Ga", 0.8348, 0.6784, 0.5874], ["Ga", 0.833, 0.1695, 0.5843], ["N", 0.1677, 0.6733, 0.5755], ["N", 0.3337, 0.0065, 0.5741], ["N", 0.1686, 0.1749, 0.5746], ["N", 0.3348, 0.5062, 0.5753], ["N", 0.4997, 0.8378, 0.5759], ["N", 0.5039, 0.3412, 0.5763], ["N", 0.6659, 0.6741, 0.5758], ["N", 0.8315, 0.9991, 0.5753], ["N", 0.664, 0.1702, 0.5738], ["N", 0.8339, 0.5078, 0.5757], ["N", 0.0036, 0.8442, 0.575], ["N", 0.0027, 0.3416, 0.5749], ["Ga", 0.1672, 0.6672, 0.5339], ["Ga", 0.3342, 0.001, 0.5334], ["Ga", 0.1661, 0.1672, 0.5341], ["Ga", 0.3335, 0.5004, 0.5344], ["Ga", 0.501, 0.8341, 0.5347], ["Ga", 0.5009, 0.3349, 0.5344], ["Ga", 0.6659, 0.6681, 0.5347], ["Ga", 0.8327, 0.9978, 0.5344], ["Ga", 0.6654, 0.1667, 0.5335], ["Ga", 0.8333, 0.5009, 0.5342], ["Ga", 0.0004, 0.8353, 0.534], ["Ga", 0.0014, 0.3348, 0.5338], ["N", 0.0, 0.5, 0.5207], ["N", 0.1667, 0.8333, 0.5207], ["N", 0.0, 0.0, 0.5207], ["N", 0.1667, 0.3333, 0.5207], ["N", 0.3333, 0.6667, 0.5207], ["N", 0.3333, 0.1667, 0.5207], ["N", 0.5, 0.5, 0.5207], ["N", 0.6667, 0.8333, 0.5207], ["N", 0.5, 0.0, 0.5207], ["N", 0.6667, 0.3333, 0.5207], ["N", 0.8333, 0.6667, 0.5207], ["N", 0.8333, 0.1667, 0.5207], ["Ga", 0.0, 0.5, 0.4797], ["Ga", 0.1667, 0.8333, 0.4797], ["Ga", 0.0, 0.0, 0.4797], ["Ga", 0.1667, 0.3333, 0.4797], ["Ga", 0.3333, 0.6667, 0.4797], ["Ga", 0.3333, 0.1667, 0.4797], ["Ga", 0.5, 0.5, 0.4797], ["Ga", 0.6667, 0.8333, 0.4797], ["Ga", 0.5, 0.0, 0.4797], ["Ga", 0.6667, 0.3333, 0.4797], ["Ga", 0.8333, 0.6667, 0.4797], ["Ga", 0.8333, 0.1667, 0.4797], ["N", 0.1667, 0.6667, 0.4662], ["N", 0.3333, 1.0, 0.4662], ["N", 0.1667, 0.1667, 0.4662], ["N", 0.3333, 0.5, 0.4662], ["N", 0.5, 0.8333, 0.4662], ["N", 0.5, 0.3333, 0.4662], ["N", 0.6667, 0.6667, 0.4662], ["N", 0.8333, 1.0, 0.4662], ["N", 0.6667, 0.1667, 0.4662], ["N", 0.8333, 0.5, 0.4662], ["N", 0.0, 0.8333, 0.4662], ["N", 1.0, 0.3333, 0.4662], ["Ga", 0.1667, 0.6667, 0.4252], ["Ga", 0.3333, 1.0, 0.4252], ["Ga", 0.1667, 0.1667, 0.4252], ["Ga", 0.3333, 0.5, 0.4252], ["Ga", 0.5, 0.8333, 0.4252], ["Ga", 0.5, 0.3333, 0.4252], ["Ga", 0.6667, 0.6667, 0.4252], ["Ga", 0.8333, 1.0, 0.4252], ["Ga", 0.6667, 0.1667, 0.4252], ["Ga", 0.8333, 0.5, 0.4252], ["Ga", 0.0, 0.8333, 0.4252], ["Ga", 1.0, 0.3333, 0.4252], ["N", 0.0, 0.5, 0.4117], ["N", 0.1667, 0.8333, 0.4117], ["N", 0.0, 0.0, 0.4117], ["N", 0.1667, 0.3333, 0.4117], ["N", 0.3333, 0.6667, 0.4117], ["N", 0.3333, 0.1667, 0.4117], ["N", 0.5, 0.5, 0.4117], ["N", 0.6667, 0.8333, 0.4117], ["N", 0.5, 0.0, 0.4117], ["N", 0.6667, 0.3333, 0.4117], ["N", 0.8333, 0.6667, 0.4117], ["N", 0.8333, 0.1667, 0.4117], ["Ga", 0.0, 0.5, 0.3707], ["Ga", 0.1667, 0.8333, 0.3707], ["Ga", 0.0, 0.0, 0.3707], ["Ga", 0.1667, 0.3333, 0.3707], ["Ga", 0.3333, 0.6667, 0.3707], ["Ga", 0.3333, 0.1667, 0.3707], ["Ga", 0.5, 0.5, 0.3707], ["Ga", 0.6667, 0.8333, 0.3707], ["Ga", 0.5, 0.0, 0.3707], ["Ga", 0.6667, 0.3333, 0.3707], ["Ga", 0.8333, 0.6667, 0.3707], ["Ga", 0.8333, 0.1667, 0.3707], ["N", 0.1667, 0.6667, 0.3573], ["N", 0.3333, 1.0, 0.3573], ["N", 0.1667, 0.1667, 0.3573], ["N", 0.3333, 0.5, 0.3573], ["N", 0.5, 0.8333, 0.3573], ["N", 0.5, 0.3333, 0.3573], ["N", 0.6667, 0.6667, 0.3573], ["N", 0.8333, 1.0, 0.3573], ["N", 0.6667, 0.1667, 0.3573], ["N", 0.8333, 0.5, 0.3573], ["N", 0.0, 0.8333, 0.3573], ["N", 1.0, 0.3333, 0.3573], ["H", 0.3333, 1.0, 0.3359], ["H", 0.1667, 0.1667, 0.3359], ["H", 0.3333, 0.5, 0.3359], ["H", 0.5, 0.8333, 0.3359], ["H", 0.6667, 0.6667, 0.3359], ["H", 0.6667, 0.1667, 0.3359], ["H", 0.8333, 0.5, 0.3359], ["H", 0.0, 0.8333, 0.3359], ["H", 1.0, 0.3333, 0.3359], ["Ga", 0.0094, 0.5019, 1.0], ["Ga", 0.1725, 0.833, 0.9993], ["Ga", 0.0074, 0.9985, 0.0051], ["Ga", 0.1747, 0.3339, 0.9962], ["Ga", 0.339, 0.6622, 0.0007], ["Ga", 0.3415, 0.1658, 0.9985], ["Ga", 0.5053, 0.4982, 0.0024], ["Ga", 0.6764, 0.8308, 0.9996], ["Ga", 0.5013, 0.0009, 0.0021], ["Ga", 0.6711, 0.3332, 0.0038], ["Ga", 0.8391, 0.6643, 0.9987], ["Ga", 0.8369, 0.1647, 1.0], ["N", 0.1746, 0.6662, 0.0131], ["N", 0.3349, 0.9982, 0.0144], ["N", 0.1722, 0.1666, 0.0128], ["N", 0.3374, 0.4977, 0.0139], ["N", 0.508, 0.8329, 0.0124], ["N", 0.5033, 0.3316, 0.0148], ["N", 0.6735, 0.6671, 0.0138], ["N", 0.8391, 0.9988, 0.0129], ["N", 0.6696, 0.1644, 0.0146], ["N", 0.8424, 0.5014, 0.0142], ["N", 0.0027, 0.8302, 0.0134], ["N", 0.0073, 0.3321, 0.0125], ["Ga", 0.1676, 0.6665, 0.0543], ["Ga", 0.333, 0.0, 0.0547], ["Ga", 0.169, 0.1688, 0.0543], ["Ga", 0.3331, 0.4992, 0.0545], ["Ga", 0.5009, 0.8328, 0.0542], ["Ga", 0.4997, 0.3326, 0.0552], ["Ga", 0.6679, 0.667, 0.0546], ["Ga", 0.8331, 1.0, 0.0549], ["Ga", 0.667, 0.1663, 0.0552], ["Ga", 0.8353, 0.501, 0.0548], ["Ga", 0.0001, 0.8315, 0.0548], ["Ga", 0.0019, 0.3336, 0.0536], ["N", 0.0, 0.5, 0.0679], ["N", 0.1667, 0.8333, 0.0679], ["N", 0.0, 0.0, 0.0679], ["N", 0.1667, 0.3333, 0.0679], ["N", 0.3333, 0.6667, 0.0679], ["N", 0.3333, 0.1667, 0.0679], ["N", 0.5, 0.5, 0.0679], ["N", 0.6667, 0.8333, 0.0679], ["N", 0.5, 0.0, 0.0679], ["N", 0.6667, 0.3333, 0.0679], ["N", 0.8333, 0.6667, 0.0679], ["N", 0.8333, 0.1667, 0.0679], ["Ga", 0.0, 0.5, 0.109], ["Ga", 0.1667, 0.8333, 0.109], ["Ga", 0.0, 0.0, 0.109], ["Ga", 0.1667, 0.3333, 0.109], ["Ga", 0.3333, 0.6667, 0.109], ["Ga", 0.3333, 0.1667, 0.109], ["Ga", 0.5, 0.5, 0.109], ["Ga", 0.6667, 0.8333, 0.109], ["Ga", 0.5, 0.0, 0.109], ["Ga", 0.6667, 0.3333, 0.109], ["Ga", 0.8333, 0.6667, 0.109], ["Ga", 0.8333, 0.1667, 0.109], ["N", 0.1667, 0.6667, 0.1224], ["N", 0.3333, 1.0, 0.1224], ["N", 0.1667, 0.1667, 0.1224], ["N", 0.3333, 0.5, 0.1224], ["N", 0.5, 0.8333, 0.1224], ["N", 0.5, 0.3333, 0.1224], ["N", 0.6667, 0.6667, 0.1224], ["N", 0.8333, 1.0, 0.1224], ["N", 0.6667, 0.1667, 0.1224], ["N", 0.8333, 0.5, 0.1224], ["N", 0.0, 0.8333, 0.1224], ["N", 1.0, 0.3333, 0.1224], ["Ga", 0.1667, 0.6667, 0.1635], ["Ga", 0.3333, 1.0, 0.1635], ["Ga", 0.1667, 0.1667, 0.1635], ["Ga", 0.3333, 0.5, 0.1635], ["Ga", 0.5, 0.8333, 0.1635], ["Ga", 0.5, 0.3333, 0.1635], ["Ga", 0.6667, 0.6667, 0.1635], ["Ga", 0.8333, 1.0, 0.1635], ["Ga", 0.6667, 0.1667, 0.1635], ["Ga", 0.8333, 0.5, 0.1635], ["Ga", 0.0, 0.8333, 0.1635], ["Ga", 1.0, 0.3333, 0.1635], ["N", 0.0, 0.5, 0.1769], ["N", 0.1667, 0.8333, 0.1769], ["N", 0.0, 0.0, 0.1769], ["N", 0.1667, 0.3333, 0.1769], ["N", 0.3333, 0.6667, 0.1769], ["N", 0.3333, 0.1667, 0.1769], ["N", 0.5, 0.5, 0.1769], ["N", 0.6667, 0.8333, 0.1769], ["N", 0.5, 0.0, 0.1769], ["N", 0.6667, 0.3333, 0.1769], ["N", 0.8333, 0.6667, 0.1769], ["N", 0.8333, 0.1667, 0.1769], ["Ga", 0.0, 0.5, 0.218], ["Ga", 0.1667, 0.8333, 0.218], ["Ga", 0.0, 0.0, 0.218], ["Ga", 0.1667, 0.3333, 0.218], ["Ga", 0.3333, 0.6667, 0.218], ["Ga", 0.3333, 0.1667, 0.218], ["Ga", 0.5, 0.5, 0.218], ["Ga", 0.6667, 0.8333, 0.218], ["Ga", 0.5, 0.0, 0.218], ["Ga", 0.6667, 0.3333, 0.218], ["Ga", 0.8333, 0.6667, 0.218], ["Ga", 0.8333, 0.1667, 0.218], ["N", 0.1667, 0.6667, 0.2314], ["N", 0.3333, 1.0, 0.2314], ["N", 0.1667, 0.1667, 0.2314], ["N", 0.3333, 0.5, 0.2314], ["N", 0.5, 0.8333, 0.2314], ["N", 0.5, 0.3333, 0.2314], ["N", 0.6667, 0.6667, 0.2314], ["N", 0.8333, 1.0, 0.2314], ["N", 0.6667, 0.1667, 0.2314], ["N", 0.8333, 0.5, 0.2314], ["N", 0.0, 0.8333, 0.2314], ["N", 1.0, 0.3333, 0.2314], ["H", 0.3333, 1.0, 0.2528], ["H", 0.1667, 0.1667, 0.2528], ["H", 0.3333, 0.5, 0.2528], ["H", 0.5, 0.8333, 0.2528], ["H", 0.6667, 0.6667, 0.2528], ["H", 0.6667, 0.1667, 0.2528], ["H", 0.8333, 0.5, 0.2528], ["H", 0.0, 0.8333, 0.2528], ["H", 1.0, 0.3333, 0.2528], ["O", 0.2091, 0.1911, 0.907], ["N", 0.6204, 0.1628, 0.7707], ["O", 0.3119, 0.7906, 0.7458], ["O", 0.8645, 0.3306, 0.6707], ["Al", 0.4414, 0.9993, 0.8538], ["O", 0.1578, 0.7083, 0.6778], ["Al", 0.6668, 0.1559, 0.6371], ["Al", 0.1685, 0.6817, 0.6418], ["N", 0.4324, 0.5381, 0.9082], ["Al", 0.2557, 0.3631, 0.6989], ["Al", 0.566, 0.4545, 0.7964], ["Sm", 0.0359, 0.9779, 0.7659], ["Al", 0.9705, 0.062, 0.8425], ["O", 0.0905, 0.147, 0.7396], ["N", 0.6315, 0.0431, 0.868], ["N", 0.181, 0.3407, 0.6292], ["N", 0.4716, 0.6102, 0.7482], ["N", 0.4777, 0.0754, 0.8191], ["O", 0.3795, 0.6607, 0.9608], ["O", 0.7015, 0.3307, 0.6276], ["O", 0.5237, 0.5006, 0.9632], ["O", 0.6898, 0.3507, 0.9645], ["O", 0.1556, 0.8096, 0.9625], ["O", 0.1496, 0.9685, 0.7227], ["Al", 0.6871, 0.3223, 0.9021], ["O", 0.539, 0.7564, 0.8543], ["O", 0.944, 0.1951, 0.8615], ["Al", 0.8278, 0.3228, 0.9531], ["O", 0.4842, 0.8206, 0.6873], ["Sm", 0.2544, 0.579, 0.7564], ["Al", 0.768, 0.502, 0.7078], ["Al", 0.8074, 0.8704, 0.9309], ["O", 0.9382, 0.6406, 0.8575], ["Al", 0.5836, 0.2525, 0.7442], ["O", 0.3671, 0.3141, 0.7164], ["O", 0.6388, 0.4433, 0.9141], ["O", 0.4942, 0.5261, 0.6283], ["O", 0.9189, 0.1782, 0.7022], ["O", 0.8123, 0.228, 0.8175], ["O", 0.7635, 0.7325, 0.9062], ["O", 0.5677, 0.399, 0.7584], ["Sm", 0.341, 0.8771, 0.7043], ["Al", 0.0259, 0.5231, 0.924], ["Al", 0.6606, 0.7064, 0.8373], ["Sm", 0.1672, 0.3315, 0.8806], ["O", 0.6379, 0.8248, 0.6308], ["Al", 0.8656, 0.7568, 0.8727], ["O", 0.8519, 0.7207, 0.6252], ["O", 0.1743, 0.8493, 0.6287], ["O", 0.423, 0.1056, 0.7329], ["O", 0.7504, 0.9659, 0.9068], ["Al", 0.0935, 0.8469, 0.9327], ["Sm", 0.9706, 0.983, 0.702], ["Al", 0.2075, 0.0537, 0.886], ["O", 0.3264, 0.1623, 0.6268], ["O", 0.7479, 0.3392, 0.867], ["O", 0.1385, 0.4859, 0.9052], ["N", 0.6824, 0.5892, 0.8608], ["Al", 0.014, 0.2454, 0.7337], ["Al", 0.8483, 0.4492, 0.6489], ["N", 0.2946, 0.7966, 0.8595], ["N", 0.3856, 0.3762, 0.8095], ["O", 0.0562, 0.8763, 0.8805], ["O", 0.6279, 0.8943, 0.7706], ["Al", 0.3331, 0.5078, 0.6415], ["Al", 0.5094, 0.8344, 0.9521], ["Al", 0.624, 0.0265, 0.9066], ["Al", 0.1094, 0.7477, 0.8731], ["Al", 0.5032, 0.4743, 0.7334], ["O", 0.6362, 0.553, 0.7078], ["O", 0.8154, 0.6442, 0.9609], ["O", 0.1588, 0.4069, 0.7237], ["Al", 0.7584, 0.1909, 0.6988], ["O", 0.2195, 0.0078, 0.7893], ["N", 0.4918, 0.0215, 0.628], ["N", 0.8222, 0.8803, 0.8508], ["O", 0.4834, 0.8629, 0.917], ["O", 0.8177, 0.1643, 0.6222], ["Al", 0.79, 0.2068, 0.8545], ["O", 0.3592, 0.0921, 0.867], ["O", 0.5767, 0.1521, 0.9179], ["O", 0.9318, 0.6203, 0.7225], ["N", 0.0272, 0.031, 0.6303], ["O", 0.124, 0.3988, 0.7943], ["N", 0.8244, 0.5618, 0.6714], ["Al", 0.1926, 0.1866, 0.641], ["Al", 0.603, 0.5681, 0.8959], ["Al", 0.7076, 0.0724, 0.7591], ["O", 0.7041, 0.3165, 0.7152], ["O", 0.9846, 0.9263, 0.9391], ["O", 0.6761, 0.846, 0.959], ["Al", 0.6209, 0.896, 0.6627], ["O", 0.008, 0.538, 0.628], ["O", 0.9856, 0.0996, 0.8062], ["Al", 0.2879, 0.4658, 0.8129], ["O", 0.8139, 0.1679, 0.9623], ["Sm", 0.3187, 0.1596, 0.8237], ["N", 0.3501, 0.1573, 0.96], ["O", 0.2987, 0.6464, 0.6284], ["Al", 0.6694, 0.4907, 0.9504], ["O", 0.6343, 0.6542, 0.8017], ["O", 0.6856, 0.0794, 0.6685], ["O", 0.2578, 0.9747, 0.9164], ["O", 0.8512, 0.3759, 0.9178], ["O", 0.6699, 0.0448, 0.7233], ["O", 0.0042, 0.8423, 0.6748], ["N", 0.6824, 0.4049, 0.8137], ["Al", 0.6474, 0.2268, 0.8063], ["Sm", 0.6802, 0.6469, 0.6592], ["Al", 0.9615, 0.2426, 0.7971], ["N", 0.3707, 0.6611, 0.8006], ["Al", 0.6949, 0.9137, 0.8696], ["O", 0.1432, 0.1264, 0.8554], ["Al", 0.9942, 0.6908, 0.6895], ["O", 0.1606, 0.2015, 0.6782], ["O", 0.847, 0.8815, 0.738], ["O", 0.4781, 0.9716, 0.9631], ["Al", 0.2369, 0.2061, 0.943], ["Al", 0.3011, 0.1238, 0.7115], ["O", 0.7403, 0.8526, 0.6813], ["N", 0.2199, 0.3461, 0.9582], ["Sm", 0.3416, 0.6678, 0.8954], ["O", 0.0733, 0.6911, 0.9108], ["Al", 0.0063, 0.862, 0.6389], ["Al", 0.38, 0.5036, 0.9457], ["Sm", 0.9695, 0.2241, 0.655], ["Al", 0.346, 0.0275, 0.6426], ["Sm", 0.6314, 0.8134, 0.7233], ["Al", 0.3612, 0.7026, 0.8368], ["O", 0.3504, 0.5038, 0.6772], ["O", 0.9924, 0.4782, 0.9608], ["O", 0.8934, 0.2036, 0.7621], ["O", 0.2715, 0.5184, 0.8497], ["Al", 0.7638, 0.4901, 0.8461], ["Sm", 0.3907, 0.9751, 0.7759], ["Al", 0.406, 0.056, 0.9398], ["Al", 0.5364, 0.7151, 0.7814], ["O", 0.3361, 0.0534, 0.6787]]}, "structure_after_r2scan": {"lattice_angstrom": [[9.567, 5.524, 0.0], [-9.567, 5.524, 0.0], [0.0, 0.0, 47.665]], "sites_fractional": [["Ga", 0.996, 0.5026, 0.5881], ["Ga", 0.1659, 0.8396, 0.5861], ["Ga", 0.9988, 0.0092, 0.5904], ["Ga", 0.165, 0.3374, 0.5891], ["Ga", 0.3319, 0.6699, 0.5885], ["Ga", 0.3312, 0.1708, 0.5867], ["Ga", 0.4978, 0.5052, 0.5887], ["Ga", 0.6611, 0.8358, 0.5917], ["Ga", 0.4959, 0.0041, 0.5896], ["Ga", 0.6653, 0.3349, 0.5873], ["Ga", 0.8315, 0.6747, 0.5874], ["Ga", 0.8267, 0.1652, 0.5849], ["N", 0.164, 0.6699, 0.5756], ["N", 0.3301, 0.0037, 0.5741], ["N", 0.1651, 0.1719, 0.5744], ["N", 0.3311, 0.5045, 0.5748], ["N", 0.4963, 0.8366, 0.5759], ["N", 0.4995, 0.3382, 0.5755], ["N", 0.6634, 0.6713, 0.5754], ["N", 0.8292, 0.9974, 0.5752], ["N", 0.6612, 0.1685, 0.5733], ["N", 0.8319, 0.5056, 0.5752], ["N", 0.0005, 0.8409, 0.5749], ["N", 0.9975, 0.3374, 0.5752], ["Ga", 0.1668, 0.6669, 0.5341], ["Ga", 0.3338, 0.0007, 0.5337], ["Ga", 0.1657, 0.1669, 0.5341], ["Ga", 0.333, 0.5004, 0.5342], ["Ga", 0.5003, 0.8341, 0.5349], ["Ga", 0.5001, 0.3344, 0.5342], ["Ga", 0.6658, 0.6678, 0.5346], ["Ga", 0.8326, 0.9979, 0.5345], ["Ga", 0.6652, 0.1663, 0.5334], ["Ga", 0.8332, 0.5008, 0.5341], ["Ga", 0.0001, 0.8351, 0.5341], ["Ga", 0.0005, 0.3341, 0.5341], ["N", 0.0, 0.5, 0.5207], ["N", 0.1667, 0.8333, 0.5207], ["N", 0.0, 0.0, 0.5207], ["N", 0.1667, 0.3333, 0.5207], ["N", 0.3333, 0.6667, 0.5207], ["N", 0.3333, 0.1667, 0.5207], ["N", 0.5, 0.5, 0.5207], ["N", 0.6667, 0.8333, 0.5207], ["N", 0.5, 0.0, 0.5207], ["N", 0.6667, 0.3333, 0.5207], ["N", 0.8333, 0.6667, 0.5207], ["N", 0.8333, 0.1667, 0.5207], ["Ga", 0.0, 0.5, 0.4797], ["Ga", 0.1667, 0.8333, 0.4797], ["Ga", 0.0, 0.0, 0.4797], ["Ga", 0.1667, 0.3333, 0.4797], ["Ga", 0.3333, 0.6667, 0.4797], ["Ga", 0.3333, 0.1667, 0.4797], ["Ga", 0.5, 0.5, 0.4797], ["Ga", 0.6667, 0.8333, 0.4797], ["Ga", 0.5, 0.0, 0.4797], ["Ga", 0.6667, 0.3333, 0.4797], ["Ga", 0.8333, 0.6667, 0.4797], ["Ga", 0.8333, 0.1667, 0.4797], ["N", 0.1667, 0.6667, 0.4662], ["N", 0.3333, 1.0, 0.4662], ["N", 0.1667, 0.1667, 0.4662], ["N", 0.3333, 0.5, 0.4662], ["N", 0.5, 0.8333, 0.4662], ["N", 0.5, 0.3333, 0.4662], ["N", 0.6667, 0.6667, 0.4662], ["N", 0.8333, 1.0, 0.4662], ["N", 0.6667, 0.1667, 0.4662], ["N", 0.8333, 0.5, 0.4662], ["N", 0.0, 0.8333, 0.4662], ["N", 1.0, 0.3333, 0.4662], ["Ga", 0.1667, 0.6667, 0.4252], ["Ga", 0.3333, 1.0, 0.4252], ["Ga", 0.1667, 0.1667, 0.4252], ["Ga", 0.3333, 0.5, 0.4252], ["Ga", 0.5, 0.8333, 0.4252], ["Ga", 0.5, 0.3333, 0.4252], ["Ga", 0.6667, 0.6667, 0.4252], ["Ga", 0.8333, 1.0, 0.4252], ["Ga", 0.6667, 0.1667, 0.4252], ["Ga", 0.8333, 0.5, 0.4252], ["Ga", 0.0, 0.8333, 0.4252], ["Ga", 1.0, 0.3333, 0.4252], ["N", 0.0, 0.5, 0.4117], ["N", 0.1667, 0.8333, 0.4117], ["N", 0.0, 0.0, 0.4117], ["N", 0.1667, 0.3333, 0.4117], ["N", 0.3333, 0.6667, 0.4117], ["N", 0.3333, 0.1667, 0.4117], ["N", 0.5, 0.5, 0.4117], ["N", 0.6667, 0.8333, 0.4117], ["N", 0.5, 0.0, 0.4117], ["N", 0.6667, 0.3333, 0.4117], ["N", 0.8333, 0.6667, 0.4117], ["N", 0.8333, 0.1667, 0.4117], ["Ga", 0.0, 0.5, 0.3707], ["Ga", 0.1667, 0.8333, 0.3707], ["Ga", 0.0, 0.0, 0.3707], ["Ga", 0.1667, 0.3333, 0.3707], ["Ga", 0.3333, 0.6667, 0.3707], ["Ga", 0.3333, 0.1667, 0.3707], ["Ga", 0.5, 0.5, 0.3707], ["Ga", 0.6667, 0.8333, 0.3707], ["Ga", 0.5, 0.0, 0.3707], ["Ga", 0.6667, 0.3333, 0.3707], ["Ga", 0.8333, 0.6667, 0.3707], ["Ga", 0.8333, 0.1667, 0.3707], ["N", 0.1667, 0.6667, 0.3573], ["N", 0.3333, 1.0, 0.3573], ["N", 0.1667, 0.1667, 0.3573], ["N", 0.3333, 0.5, 0.3573], ["N", 0.5, 0.8333, 0.3573], ["N", 0.5, 0.3333, 0.3573], ["N", 0.6667, 0.6667, 0.3573], ["N", 0.8333, 1.0, 0.3573], ["N", 0.6667, 0.1667, 0.3573], ["N", 0.8333, 0.5, 0.3573], ["N", 0.0, 0.8333, 0.3573], ["N", 1.0, 0.3333, 0.3573], ["H", 0.3333, 1.0, 0.3359], ["H", 0.1667, 0.1667, 0.3359], ["H", 0.3333, 0.5, 0.3359], ["H", 0.5, 0.8333, 0.3359], ["H", 0.6667, 0.6667, 0.3359], ["H", 0.6667, 0.1667, 0.3359], ["H", 0.8333, 0.5, 0.3359], ["H", 0.0, 0.8333, 0.3359], ["H", 1.0, 0.3333, 0.3359], ["Ga", 0.0053, 0.4986, 0.9997], ["Ga", 0.1692, 0.8294, 0.9992], ["Ga", 0.0048, 0.9953, 0.0038], ["Ga", 0.1723, 0.3309, 0.9964], ["Ga", 0.3355, 0.6591, 0.0007], ["Ga", 0.3389, 0.1626, 0.9986], ["Ga", 0.5027, 0.4964, 0.0024], ["Ga", 0.6737, 0.8285, 0.9997], ["Ga", 0.4983, 0.9983, 0.0023], ["Ga", 0.6678, 0.3309, 0.0041], ["Ga", 0.8363, 0.6609, 0.9986], ["Ga", 0.8343, 0.1622, 0.0], ["N", 0.1714, 0.6625, 0.0132], ["N", 0.3317, 0.9947, 0.0146], ["N", 0.1694, 0.1633, 0.0128], ["N", 0.3354, 0.4957, 0.0141], ["N", 0.5053, 0.8301, 0.0126], ["N", 0.5008, 0.3299, 0.015], ["N", 0.6714, 0.6651, 0.0139], ["N", 0.8371, 0.9965, 0.0128], ["N", 0.6671, 0.1622, 0.0147], ["N", 0.8397, 0.4987, 0.0144], ["N", 0.9999, 0.8275, 0.0133], ["N", 0.0047, 0.3296, 0.0125], ["Ga", 0.1671, 0.6659, 0.0542], ["Ga", 0.3325, 0.9996, 0.0547], ["Ga", 0.1682, 0.168, 0.0541], ["Ga", 0.3328, 0.4989, 0.0545], ["Ga", 0.5005, 0.8325, 0.0542], ["Ga", 0.4993, 0.3324, 0.0552], ["Ga", 0.6677, 0.6667, 0.0545], ["Ga", 0.8333, 0.9998, 0.0546], ["Ga", 0.6667, 0.166, 0.0552], ["Ga", 0.8351, 0.5009, 0.0547], ["Ga", 0.9998, 0.8315, 0.0545], ["Ga", 0.0016, 0.3334, 0.0535], ["N", 0.0, 0.5, 0.0679], ["N", 0.1667, 0.8333, 0.0679], ["N", 0.0, 0.0, 0.0679], ["N", 0.1667, 0.3333, 0.0679], ["N", 0.3333, 0.6667, 0.0679], ["N", 0.3333, 0.1667, 0.0679], ["N", 0.5, 0.5, 0.0679], ["N", 0.6667, 0.8333, 0.0679], ["N", 0.5, 0.0, 0.0679], ["N", 0.6667, 0.3333, 0.0679], ["N", 0.8333, 0.6667, 0.0679], ["N", 0.8333, 0.1667, 0.0679], ["Ga", 0.0, 0.5, 0.109], ["Ga", 0.1667, 0.8333, 0.109], ["Ga", 0.0, 0.0, 0.109], ["Ga", 0.1667, 0.3333, 0.109], ["Ga", 0.3333, 0.6667, 0.109], ["Ga", 0.3333, 0.1667, 0.109], ["Ga", 0.5, 0.5, 0.109], ["Ga", 0.6667, 0.8333, 0.109], ["Ga", 0.5, 0.0, 0.109], ["Ga", 0.6667, 0.3333, 0.109], ["Ga", 0.8333, 0.6667, 0.109], ["Ga", 0.8333, 0.1667, 0.109], ["N", 0.1667, 0.6667, 0.1224], ["N", 0.3333, 1.0, 0.1224], ["N", 0.1667, 0.1667, 0.1224], ["N", 0.3333, 0.5, 0.1224], ["N", 0.5, 0.8333, 0.1224], ["N", 0.5, 0.3333, 0.1224], ["N", 0.6667, 0.6667, 0.1224], ["N", 0.8333, 1.0, 0.1224], ["N", 0.6667, 0.1667, 0.1224], ["N", 0.8333, 0.5, 0.1224], ["N", 0.0, 0.8333, 0.1224], ["N", 1.0, 0.3333, 0.1224], ["Ga", 0.1667, 0.6667, 0.1635], ["Ga", 0.3333, 1.0, 0.1635], ["Ga", 0.1667, 0.1667, 0.1635], ["Ga", 0.3333, 0.5, 0.1635], ["Ga", 0.5, 0.8333, 0.1635], ["Ga", 0.5, 0.3333, 0.1635], ["Ga", 0.6667, 0.6667, 0.1635], ["Ga", 0.8333, 1.0, 0.1635], ["Ga", 0.6667, 0.1667, 0.1635], ["Ga", 0.8333, 0.5, 0.1635], ["Ga", 0.0, 0.8333, 0.1635], ["Ga", 1.0, 0.3333, 0.1635], ["N", 0.0, 0.5, 0.1769], ["N", 0.1667, 0.8333, 0.1769], ["N", 0.0, 0.0, 0.1769], ["N", 0.1667, 0.3333, 0.1769], ["N", 0.3333, 0.6667, 0.1769], ["N", 0.3333, 0.1667, 0.1769], ["N", 0.5, 0.5, 0.1769], ["N", 0.6667, 0.8333, 0.1769], ["N", 0.5, 0.0, 0.1769], ["N", 0.6667, 0.3333, 0.1769], ["N", 0.8333, 0.6667, 0.1769], ["N", 0.8333, 0.1667, 0.1769], ["Ga", 0.0, 0.5, 0.218], ["Ga", 0.1667, 0.8333, 0.218], ["Ga", 0.0, 0.0, 0.218], ["Ga", 0.1667, 0.3333, 0.218], ["Ga", 0.3333, 0.6667, 0.218], ["Ga", 0.3333, 0.1667, 0.218], ["Ga", 0.5, 0.5, 0.218], ["Ga", 0.6667, 0.8333, 0.218], ["Ga", 0.5, 0.0, 0.218], ["Ga", 0.6667, 0.3333, 0.218], ["Ga", 0.8333, 0.6667, 0.218], ["Ga", 0.8333, 0.1667, 0.218], ["N", 0.1667, 0.6667, 0.2314], ["N", 0.3333, 1.0, 0.2314], ["N", 0.1667, 0.1667, 0.2314], ["N", 0.3333, 0.5, 0.2314], ["N", 0.5, 0.8333, 0.2314], ["N", 0.5, 0.3333, 0.2314], ["N", 0.6667, 0.6667, 0.2314], ["N", 0.8333, 1.0, 0.2314], ["N", 0.6667, 0.1667, 0.2314], ["N", 0.8333, 0.5, 0.2314], ["N", 0.0, 0.8333, 0.2314], ["N", 1.0, 0.3333, 0.2314], ["H", 0.3333, 1.0, 0.2528], ["H", 0.1667, 0.1667, 0.2528], ["H", 0.3333, 0.5, 0.2528], ["H", 0.5, 0.8333, 0.2528], ["H", 0.6667, 0.6667, 0.2528], ["H", 0.6667, 0.1667, 0.2528], ["H", 0.8333, 0.5, 0.2528], ["H", 0.0, 0.8333, 0.2528], ["H", 1.0, 0.3333, 0.2528], ["O", 0.1982, 0.1762, 0.9081], ["N", 0.6121, 0.153, 0.7717], ["O", 0.3099, 0.7802, 0.7434], ["O", 0.8109, 0.2986, 0.667], ["Al", 0.4327, 0.9925, 0.8554], ["O", 0.1538, 0.6966, 0.6777], ["Al", 0.664, 0.1614, 0.6403], ["Al", 0.1616, 0.6742, 0.6419], ["N", 0.4218, 0.5278, 0.9084], ["Al", 0.2471, 0.3522, 0.6989], ["Al", 0.5526, 0.4476, 0.7971], ["Sm", 0.0255, 0.9701, 0.767], ["Al", 0.9576, 0.0503, 0.8431], ["O", 0.0775, 0.1419, 0.7389], ["N", 0.6223, 0.0339, 0.869], ["N", 0.1756, 0.3358, 0.6285], ["N", 0.4544, 0.5901, 0.7497], ["N", 0.4751, 0.0686, 0.8209], ["O", 0.3745, 0.655, 0.9611], ["O", 0.6912, 0.333, 0.6258], ["O", 0.5183, 0.496, 0.9634], ["O", 0.6798, 0.3429, 0.9649], ["O", 0.1432, 0.794, 0.9629], ["O", 0.1427, 0.9638, 0.7236], ["Al", 0.6748, 0.313, 0.902], ["O", 0.527, 0.7495, 0.8546], ["O", 0.9285, 0.181, 0.8619], ["Al", 0.8151, 0.3127, 0.9531], ["O", 0.477, 0.7868, 0.6846], ["Sm", 0.2325, 0.5649, 0.7557], ["Al", 0.7628, 0.493, 0.7094], ["Al", 0.8, 0.8627, 0.9313], ["O", 0.9257, 0.6324, 0.8575], ["Al", 0.5742, 0.242, 0.7455], ["O", 0.356, 0.302, 0.7167], ["O", 0.6282, 0.4343, 0.9144], ["O", 0.4845, 0.5179, 0.6269], ["O", 0.8984, 0.1764, 0.7023], ["O", 0.8027, 0.2227, 0.8181], ["O", 0.754, 0.7228, 0.907], ["O", 0.5538, 0.3843, 0.7597], ["Sm", 0.3619, 0.882, 0.7028], ["Al", 0.0119, 0.5129, 0.9244], ["Al", 0.6462, 0.6965, 0.8378], ["Sm", 0.1569, 0.3204, 0.8808], ["O", 0.633, 0.8176, 0.6294], ["Al", 0.8524, 0.7459, 0.873], ["O", 0.8487, 0.7073, 0.6253], ["O", 0.1687, 0.8414, 0.6283], ["O", 0.4189, 0.0963, 0.7326], ["O", 0.7454, 0.9588, 0.9074], ["Al", 0.0831, 0.8361, 0.9332], ["Sm", 0.9641, 0.9764, 0.7011], ["Al", 0.1971, 0.0415, 0.887], ["O", 0.3182, 0.1594, 0.6263], ["O", 0.7365, 0.33, 0.8672], ["O", 0.1224, 0.4708, 0.907], ["N", 0.6696, 0.5796, 0.8612], ["Al", 0.9976, 0.2367, 0.7333], ["Al", 0.8338, 0.446, 0.648], ["N", 0.2809, 0.7908, 0.8595], ["N", 0.3729, 0.3745, 0.81], ["O", 0.0433, 0.8656, 0.882], ["O", 0.6127, 0.8806, 0.7713], ["Al", 0.3273, 0.5014, 0.6412], ["Al", 0.5042, 0.8293, 0.9526], ["Al", 0.6208, 0.0217, 0.9074], ["Al", 0.0963, 0.7386, 0.873], ["Al", 0.4905, 0.4583, 0.7347], ["O", 0.6288, 0.5429, 0.71], ["O", 0.8086, 0.6348, 0.9611], ["O", 0.1424, 0.3948, 0.7213], ["Al", 0.7325, 0.1726, 0.6994], ["O", 0.2118, 0.9944, 0.7905], ["N", 0.4892, 0.0288, 0.6279], ["N", 0.8095, 0.8688, 0.8511], ["O", 0.4799, 0.8606, 0.918], ["O", 0.8018, 0.1517, 0.6225], ["Al", 0.777, 0.1962, 0.8547], ["O", 0.3536, 0.0862, 0.8693], ["O", 0.5694, 0.1445, 0.9188], ["O", 0.9295, 0.6073, 0.7234], ["N", 0.0206, 0.0218, 0.6302], ["O", 0.107, 0.3887, 0.7948], ["N", 0.8199, 0.5534, 0.6731], ["Al", 0.1837, 0.1803, 0.6409], ["Al", 0.5923, 0.5592, 0.8962], ["Al", 0.6923, 0.0575, 0.7592], ["O", 0.695, 0.3062, 0.7164], ["O", 0.9754, 0.9169, 0.9413], ["O", 0.6699, 0.8395, 0.9595], ["Al", 0.6165, 0.8825, 0.6618], ["O", 1.0, 0.5256, 0.6287], ["O", 0.9726, 0.0911, 0.807], ["Al", 0.2718, 0.4601, 0.8132], ["O", 0.8053, 0.1598, 0.9625], ["Sm", 0.3133, 0.155, 0.8244], ["N", 0.3429, 0.1483, 0.9603], ["O", 0.2916, 0.6395, 0.6281], ["Al", 0.6617, 0.4833, 0.9504], ["O", 0.6208, 0.6456, 0.8023], ["O", 0.6543, 0.0547, 0.67], ["O", 0.248, 0.9617, 0.9174], ["O", 0.8382, 0.367, 0.9181], ["O", 0.6433, 0.025, 0.7235], ["O", 0.0047, 0.8314, 0.6747], ["N", 0.6673, 0.396, 0.8141], ["Al", 0.6384, 0.2199, 0.8069], ["Sm", 0.6653, 0.6299, 0.6601], ["Al", 0.9462, 0.2319, 0.7974], ["N", 0.355, 0.6563, 0.8009], ["Al", 0.6844, 0.9045, 0.8701], ["O", 0.1287, 0.1099, 0.8564], ["Al", 0.9928, 0.6812, 0.6905], ["O", 0.1495, 0.196, 0.6776], ["O", 0.837, 0.8672, 0.7379], ["O", 0.4696, 0.9638, 0.9639], ["Al", 0.2306, 0.1989, 0.9436], ["Al", 0.2954, 0.1137, 0.7124], ["O", 0.7391, 0.8453, 0.6799], ["N", 0.2152, 0.34, 0.9585], ["Sm", 0.326, 0.6617, 0.8965], ["O", 0.0626, 0.6806, 0.9109], ["Al", 0.9997, 0.852, 0.6392], ["Al", 0.3736, 0.4966, 0.9458], ["Sm", 0.9633, 0.2263, 0.655], ["Al", 0.3412, 0.0282, 0.6426], ["Sm", 0.6181, 0.7898, 0.7234], ["Al", 0.3487, 0.6974, 0.8372], ["O", 0.3481, 0.4883, 0.6766], ["O", 0.9795, 0.4679, 0.9611], ["O", 0.8784, 0.1891, 0.7621], ["O", 0.2569, 0.5138, 0.8499], ["Al", 0.7509, 0.4806, 0.8463], ["Sm", 0.3821, 0.9539, 0.7778], ["Al", 0.3983, 0.0469, 0.9399], ["Al", 0.5189, 0.7015, 0.7821], ["O", 0.3286, 0.0533, 0.6783]]}, "definitions": "The barrier for holes is the channel's valence edge less the insulator's, and that for electrons is the insulator's conduction edge less the channel's. By our own rule, the glass's valence edge passes over one filled level for every 20 anions, which in oxides usually puts it 0.2 to 0.7 eV under the highest, and with nitrogen can put it further. Its conduction edge passes over up to as many empty levels that are spread over fewer than ten atoms.", "run_times": ["r²SCAN and HSE06 on the channel's crystal in our DFT code (4 atoms): 11 s on 16 vCPUs (Intel Xeon).", "melt, quench and vibrations of the glass with PET-MAD, 6 runs (118 atoms): 1,243 to 2,029 s each on 4 vCPUs (AMD EPYC, Intel Xeon).", "r²SCAN relaxation of the glass in our DFT code, 6 runs (118 atoms): 107 to 232 s each on 16 vCPUs (AMD EPYC, Intel Xeon).", "levels of the glass in our DFT code, once with HSE06 and twice with dielectric-dependent PBE0, 6 runs (118 atoms): 180 to 576 s each on 16 vCPUs (AMD EPYC, Intel Xeon).", "melt and quench of the insulator on the channel with PET-MAD, 10 runs (306 atoms): 788 to 1,403 s each on 16 vCPUs (AMD EPYC, Intel Xeon).", "r²SCAN relaxation of the stack in our DFT code, 10 runs (396 atoms): 362 to 858 s each on 16 vCPUs (AMD EPYC, Intel Xeon)."]}